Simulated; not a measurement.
{"formula": "La4Co3O10", "space_group": "Fmm2", "property": "Bader charges", "method": {"name": "r²SCAN+U (U = 2.3 eV on Co), with Bader's analysis of the density", "program": "our DFT code", "known_error": "In our tests on over 100 crystals, our DFT code's and VASP's mean charges of an element differed by 0.01 e in the median, and by about 0.3 e at most, in perchlorates, where our DFT code's match a calculation with all the electrons."}, "notes": ["Sites are numbered by element in the order of the structure's list, and are given only where an element's atoms differ by 0.05 e or more.", "A Bader charge is not an oxidation state: in a salt it's usually smaller, and in an alloy it also counts how the atoms share the space.", "Our own script averages the atoms' charges, and gives any maximum of the density on a bond between two like atoms of a non-metal or metalloid to those atoms.", "Electrons between the atoms, as in an electride, count as an atom's unless the density has a maximum there.", "The remaining notes are on the crystal's structure and ground state.", "r²SCAN+U can choose the wrong magnetic order, or give one to a crystal that really has none.", "With a U, an order of the d orbitals can distort a crystal far more than it really does."], "caution": "The crystal's structure or ground state is in some doubt; see the notes after the results.", "structure": {"cell": {"a": 5.406, "b": 28.366, "c": 5.425}, "sites": [["La", "8c", 0, 0.066, 0], ["La", "8c", 0, 0.1989, 0.0137], ["Co", "4a", 0, 0, 0.5032], ["Co", "8c", 0, 0.1386, 0.5064], ["O", "8c", 0, 0.0665, 0.5028], ["O", "8c", 0, 0.2176, 0.5023], ["O", "8d", 0.2492, 0, 0.754], ["O", "16e", 0.2478, 0.1394, 0.759]], "relaxed_in": "r²SCAN+U (U = 2.3 eV on Co)", "starting_structure": "a calculated one from the Materials Project"}, "values": {"mean_charges_e": {"La": 2.14, "Co": 1.49, "O": -1.3}, "charges_of_unlike_sites_e": {"La1": 2.17, "La2": 2.1, "Co1": 1.53, "Co2": 1.47, "O1": -1.28, "O2": -1.39, "O3": -1.26, "O4": -1.29}, "mean_basin_volumes_Å3": {"La": 17.7, "Co": 7.2, "O": 11.6}}, "ground_state": {"method": "r²SCAN+U", "program": "our DFT code", "energy_above_hull_meV_per_atom": 24, "magnetic_order": "ferromagnetic"}, "notes_on_the_results": {"notes": ["The remaining notes are on the crystal's structure and ground state.", "The crystal's relaxation began in space group I4/mmm with 17 atoms in the primitive cell, and didn't keep that symmetry.", "Another structure of this formula, one from the Materials Project in space group P2_1/c, lies 14 meV per atom below the crystal.", "The crystal comes out as a metal with its U, which suits insulators: a U favours moments, and an order of charges or orbitals that would open a gap can be missed."]}, "run_times": {"this_property": ["Our DFT code, r²SCAN+U single point with Bader charges (17 atoms, 486 k-points, spin-polarised): 5.1 min on 16 vCPUs (Intel Xeon)."]}}